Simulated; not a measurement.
{"formula": "CaAl2Br8", "space_group": "C2/m", "property": "spin–orbit splittings at the band edges", "method": {"name": "r²SCAN with spin–orbit coupling", "program": "dft", "known_error": "In our tests on 11 semiconductors with no atom heavier than tellurium, r²SCAN's split-off energies were typically 5% under the measured ones (in Carrier and Wei, arXiv:cond-mat/0403409), while its gaps are usually too narrow, and its spin splittings have had only one test against measurement (Sakano et al., arXiv:1205.3005)."}, "notes": ["The bands, and so the gap, were made self-consistent with spin–orbit coupling, with no atom moved.", "The crystal has an inversion, which with time reversal keeps every level twofold, so no band's spins are split.", "The remaining notes are on the crystal's structure and ground state.", "The gap of a halide in r²SCAN+rVV10 is typically 25 to 35% too narrow, by our tests."], "caution": "The crystal's structure or ground state is in some doubt; see the notes after the results.", "values": {"r²SCAN_gap_without_the_coupling_eV": 4.63, "r²SCAN_gap_with_the_coupling_eV": 4.56, "valence_top_at": "Γ", "conduction_bottom_at": "Γ", "valence_spin_splitting_meV": 0, "valence_spin_splitting_coefficient_α_eV_Å": 0, "conduction_spin_splitting_meV": 0, "conduction_spin_splitting_coefficient_α_eV_Å": 0}, "structure": {"cell": {"a": 13.671, "b": 8.131, "c": 6.539, "beta": 95.88}, "sites": [["Ca", "2a", 0, 0, 0], ["Al", "4i", 0.1842, 0, 0.635], ["Br", "4i", 0.1791, 0, 0.2781], ["Br", "4i", 0.3445, 0, 0.7628], ["Br", "8j", 0.0972, 0.2257, 0.744]], "relaxed_in": "r²SCAN+rVV10", "starting_structure": "a calculated one from the Open Quantum Materials Database"}, "ground_state": {"method": "r²SCAN+rVV10", "program": "dft", "energy_above_hull_meV_per_atom": 0, "magnetic_order": "none"}, "notes_on_the_results": {"notes": ["Without the coupling, neither edge is a threefold level that lies clear of the other bands, so no split-off energy is given.", "The remaining notes are on the crystal's structure and ground state.", "The crystal's relaxation moved far from the starting structure."]}, "run_times": {"this_property": ["r²SCAN single point, 2 runs (11 atoms): 9 s (30 k-points) and 21 s (120 k-points) on 4 vCPUs (Intel Xeon).", "r²SCAN single point with band energies (11 atoms, 30 k-points, bands at 67 k-points): 13 s on 16 vCPUs (Intel Xeon).", "r²SCAN single point with band energies (11 atoms, 30 k-points, bands at 5 k-points): 8 s on 4 vCPUs (Intel Xeon).", "r²SCAN+SOC single point with band energies (11 atoms, 30 k-points, with a search for the band edges over many further k-points): 19 s on 16 vCPUs (Intel Xeon).", "Together these used 11 vCPU-minutes."]}}